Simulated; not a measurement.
{"formula": "Co2NpCl8", "space_group": "C2/c", "property": "relaxed structure and formation energy", "method": {"name": "r²SCAN+U+rVV10 (U = 2.3 eV on Co)", "program": "dft", "known_error": "On oxides and halides with a U in our tests, it missed measured formation enthalpies by 0.03 eV per atom and volumes by 2% on average."}, "notes": ["A learned potential took the relaxation's first steps, and DFT finished it. No distortion of lower symmetry was looked for, except any that an order of spins or orbitals brings, so the crystal may be unstable against one.", "The values with spin–orbit coupling rest on a further run, with no atom moved and the spins started along c. All the others leave it out. With Pa to Cm we haven't tested the coupling's effect on the formation energy against measurement, and it can differ much between functionals and between programs.", "The hull is built from a list of measured and predicted phases of these elements, in the same method. Most of those were relaxed by a learned potential and then loosely by DFT, which in a few left the potential's cell as it was.", "The energies of the metals with a U, and of O₂, F₂ and Cl₂, each have a shift that is fitted to measured formation enthalpies.", "A label such as Cl1 counts that element's sites, in the structure's order.", "The formation energy is relative to Co's fitted energy, α-Np and Cl₂'s fitted energy.", "Our list of phases has no other structure of this formula, so none was compared.", "A partly filled 5f shell has several states in r²SCAN, and a calculation can end in one that is up to 0.1 eV per atom above the lowest, with another gap and another ranking of the magnetic orders.", "The moments on neptunium are the spins alone, without the orbital moment, which opposes the spin and is usually as large or larger. The real moments on neptunium, and their order, may be quite different, or they may vanish.", "Neptunium has no stable isotope, so this crystal is radioactive.", "r²SCAN+U+rVV10 can choose the wrong magnetic order, or give one to a crystal that really has none."], "caution": "Some of these results are doubtful; see the notes after them.", "values": {"formation_energy_eV_per_atom": -1.489, "energy_above_hull_meV_per_atom": 42, "band_gap_eV": 1.34, "gap_is_direct": false, "least_direct_gap_eV": 1.36, "density_g_per_cm3": 4.19, "volume_Å3_per_atom": 22.98, "magnetic_order": "ferrimagnetic", "kind_of_order_is_decided_in_this_method": true, "net_moment_μB_per_formula_unit": 3.0, "formation_energy_with_spin_orbit_eV_per_atom": -1.486, "band_gap_with_spin_orbit_eV": 1.3, "dimensions_of_bonding": 2, "is_polar": false, "nearest_neighbours_Å": {"Co–Cl": 2.42, "Np–Cl": 2.63}, "neighbours": {"Co": "6 Cl (2 at 2.42, 2 at 2.48 and 2 at 2.49 Å) [CoCl₆ octahedron, angles 83 to 105°]", "Np": "8 Cl (4 at 2.63, 2 at 2.89 and 2 at 2.91 Å)", "Cl1": "1 Co at 2.48 Å and 1 Np at 2.63 Å", "Cl2": "2 Co at 2.42 and 2.49 Å (93° apart) and 1 Np at 2.89 Å", "Cl3": "1 Co at 2.48 Å and 1 Np at 2.63 Å", "Cl4": "2 Co at 2.42 and 2.49 Å (93° apart) and 1 Np at 2.91 Å"}, "shortest_distances_of_other_pairs_Å": {"Co–Co": 3.56, "Co–Np": 4.0}, "lowest_mixture_of_other_formulas": [{"formula": "CoCl2", "space_group": "R-3m", "share_of_atoms": 0.545, "formation_energy_eV_per_atom": -1.06, "structure_is_from": "the Materials Project"}, {"formula": "NpCl4", "space_group": "I4_1/a", "share_of_atoms": 0.455, "formation_energy_eV_per_atom": -2.096, "structure_is_by_analogy": true}], "energy_above_that_mixture_meV_per_atom": 42}, "structure": {"cell": {"a": 15.491, "b": 6.284, "c": 13.272, "beta": 128.49}, "sites": [["Co", "8f", 0.0009, 0.2503, -0.0626], ["Np", "4e", 0, 1.2489, 0.25], ["Cl", "8f", 0.1253, 0.4471, 0.7679], ["Cl", "8f", 0.1069, 0.0732, 0.1513], ["Cl", "8f", 0.1265, 0.0551, -0.0859], ["Cl", "8f", 0.1078, 0.5754, 0.0055]], "relaxed_in": "r²SCAN+U+rVV10 (U = 2.3 eV on Co)", "before_relaxation": {"source": "a calculated one from the Alexandria database", "space_group": "C2/c", "cell": {"a": 18.239, "b": 8.355, "c": 12.186, "beta": 129.66}, "sites": [["Co", "8f", 0.0873, 0.2471, 0.0306], ["Np", "4e", 0, 0.9931, 0.25], ["Cl", "8f", 0.0649, 0.2294, 0.6771], ["Cl", "8f", 0.0846, 0.2233, 0.215], ["Cl", "8f", 0.1557, 0.0263, 0.0198], ["Cl", "8f", 0.1578, 0.4633, 0.0544]]}}, "notes_on_the_results": {"notes": ["The search for the band edges with spin–orbit coupling has an SCF of its own, which ended 8.2 meV per atom below a first run's. So the values with the coupling are the search's.", "The crystal's relaxation moved far from the starting structure.", "Through its 6 Cl, Co shares edges with 2 Co and 3 Np. Through its 8 Cl, Np shares edges with 6 Co.", "The strongest bonds, judged by their lengths, form layers, and the shortest contact between those is Cl–Cl at 3.52 Å.", "The NpCl₄ in the mixture lies 5 meV per atom below a measured form, which is in space group I4_1/amd (COD 4031207).", "Occupations of the d shells' natural orbitals, out of 1 for each spin, with U = 2.3 eV on Co: Co, majority 1.00 × 5 and minority 0.99 × 2, 0.14, 0.12, 0.03.", "The electrons with a U may settle in several states, and this is the lowest that a search found in this cell.", "The band gap is indirect, from Γ to the zone-boundary point k = (0.5, 0.5, −0.5). Both edges of the gap belong to the minority spin. The least direct gap within one spin lies at Γ. r²SCAN puts the filled 5f levels of neptunium too high and the empty ones too low, so the real gap may be much wider than r²SCAN's, as it was by 1.5 to 2 eV in our tests of three dioxides. Here k is in the reciprocal axes of the conventional cell."]}, "run_times": {"relaxation_and_ground_state": ["The learned potential PET-OMat, first guess at the structure, which DFT may not use (22 atoms): 14 s on 4 vCPUs (AMD EPYC).", "r²SCAN+U+rVV10 single point, 33 runs (spin-polarised): from 78 s to 13 min (both of those: 22 atoms, 30 k-points, light settings) on 16 vCPUs (Intel Xeon), summing to 1.9 h.", "r²SCAN+U+rVV10 single point, 3 runs (22 atoms, light settings): from 61 s (12 k-points, spin-polarised) to 10 min (24 k-points) on 4 vCPUs, summing to 12 min.", "r²SCAN+U+rVV10 search for the lowest filling of the orbitals, 2 runs (22 atoms, 9 k-points, spin-polarised, light settings): 2.9 to 3.6 min each on 4 vCPUs.", "r²SCAN+U+rVV10 relaxation, stopped by an error (22 atoms, 18 k-points, spin-polarised, 30 steps): 34 min on 16 vCPUs (Intel Xeon).", "r²SCAN+U+rVV10 relaxation, with its SCF unconverged, 4 runs (spin-polarised): from 3.0 min (22 atoms, 24 k-points) to 6.7 min (44 atoms, 12 k-points) on 16 vCPUs (Intel Xeon), summing to 19 min.", "r²SCAN+U+rVV10 relaxation, 4 runs (22 atoms, spin-polarised): from 6.5 min (72 k-points, 2 steps) to 47 min (24 k-points, 22 steps) on 16 vCPUs (Intel Xeon), summing to 93 min.", "r²SCAN+U+rVV10 relaxation, 2 runs (spin-polarised): 14 min (22 atoms, 72 k-points, 6 steps) and 73 min (44 atoms, 12 k-points, 26 steps) on 32 vCPUs (Intel Xeon).", "r²SCAN+U+rVV10 single point, with its SCF unconverged (44 atoms, 12 k-points, spin-polarised, light settings): 4.3 min on 16 vCPUs (Intel Xeon).", "r²SCAN+U+rVV10 single point with band energies, 3 runs (22 atoms, spin-polarised): from 3.3 min (24 k-points, bands at 17 k-points) to 13 min (72 k-points, bands at 36 k-points) on 16 vCPUs, summing to 27 min.", "r²SCAN+U+rVV10+SOC single point with band energies, 2 runs (22 atoms, 24 k-points): 9.5 min (bands at 17 k-points) and 69 min (with a search for the band edges over many further k-points) on 16 vCPUs.", "Together these used 147 vCPU-hours."]}}